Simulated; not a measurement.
{"formula": "CuAg8", "space_group": "I4/mmm", "property": "electric field gradients and quadrupole couplings", "method": {"name": "r²SCAN", "program": "dft", "known_error": "In our tests on 74 crystals, 83 quadrupole couplings of various elements lay typically 10% from the measured ones, and within 25% four times in five, though small ones can be far off."}, "caution": "Some of these results are doubtful; see the notes after them.", "values": {"sites": null}, "structure": {"cell": {"a": 2.901, "c": 35.627}, "sites": [["Cu", "2a", 0, 0, 0], ["Ag", "4e", 0, 0, 0.1059], ["Ag", "4e", 0, 0, 0.2212], ["Ag", "4e", 0, 0, 0.3365], ["Ag", "4e", 0, 0, 0.4519]], "relaxed_in": "r²SCAN", "starting_structure": "a calculated one from the Open Quantum Materials Database"}, "ground_state": {"method": "r²SCAN", "program": "dft", "energy_above_hull_meV_per_atom": 30, "magnetic_order": "none"}, "notes_on_the_results": {"notes": ["The gradients are for atoms at rest. Vzz is the tensor's principal value of largest size, in 10²¹ V/m², and η its asymmetry. C_Q is the size of eQVzz/h, for ⁶³Cu, which has spin 3/2 and Q = −220 mb (Stone, IAEA, INDC(NDS)-0833, 2021). A site's number counts its element's sites in the structure's order. None is given as a value, since a gradient at Cu didn't settle.", "The gradient at Cu didn't settle, since its Vzz of about +0.07 changes by 0.08 on a coarser mesh of k-points.", "Vzz at other sites: Ag1 −0.21, Ag2 +0.12, Ag3 +0.02, Ag4 +0.45. Vzz at Ag2, Ag3 and Ag4 is unsure, since it changes much with the k-points.", "At another element's site that isn't called unsure, a coarser mesh of k-points may change the gradient by up to a quarter, or by 0.04 × 10²¹ V/m² where it is small."]}, "run_times": {"this_property": ["r²SCAN single point with electric field gradients (9 atoms, 3,136 k-points): 28 s on 16 vCPUs (AMD EPYC).", "r²SCAN single point with electric field gradients (9 atoms, 1,296 k-points): 50 s on 4 vCPUs (AMD EPYC).", "Together these used 11 vCPU-minutes."]}}